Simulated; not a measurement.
{"formula": "La2CoGa", "space_group": "P2_1/m", "property": "magnetic ordering temperature, exchange couplings and magnons", "method": {"name": "r²SCAN linear response, with a classical Monte Carlo", "program": "The DFT code and UppASD 6.0.2"}, "notes": ["The spins are turned slightly, with all the electrons free to relax, and the energy is mapped on E = −Σ J e·e over pairs of unit vectors, so a positive J favours parallel spins.", "The Curie–Weiss temperature is much rougher than an ordering temperature, and can have the wrong sign where couplings compete.", "A coupling's neighbours are the number of such pairs that an atom of its first site has, on average.", "An element's sites are numbered as they come in the structure.", "The remaining notes are on the crystal's structure and ground state.", "r²SCAN puts the magnetic metals Cr, Fe and Co too low in energy beside many of their compounds, so one that has been made can seem unstable, most of all where that element is among its competing phases.", "A non-collinear magnetic order, of which none was calculated, may be lower.", "r²SCAN can give a metal moments that are too large, or that the real one lacks, and can choose the wrong order."], "caution": "Some of these results are doubtful; see the notes after them.", "values": {"neel_temperature_K": 273, "mean_field_temperature_K": 329, "curie_weiss_temperature_K": 170, "model_keeps_the_order": true, "magnon_bandwidth_meV": 174, "fastest_magnon_speed_km_per_s": 42, "slowest_magnon_speed_km_per_s": 26, "mean_spins_by_hirshfeld_partitioning_μB": {"Co": 1.25}, "chief_couplings": [{"pair": "Co–Co", "distance_Å": 3.75, "neighbours": 2, "spins": "parallel", "J_meV": 10.6}, {"pair": "Co–Co", "distance_Å": 5.37, "neighbours": 2, "spins": "parallel", "J_meV": 5.0}, {"pair": "Co–Co", "distance_Å": 5.46, "neighbours": 2, "spins": "parallel", "J_meV": 4.4}, {"pair": "Co–Co", "distance_Å": 6.25, "neighbours": 2, "spins": "opposed", "J_meV": -5.5}, {"pair": "Co–Co", "distance_Å": 7.51, "neighbours": 2, "spins": "parallel", "J_meV": 3.7}, {"pair": "Co–Co", "distance_Å": 7.55, "neighbours": 2, "spins": "parallel", "J_meV": 4.4}]}, "structure": {"cell": {"a": 6.252, "b": 3.753, "c": 9.106, "beta": 107.93}, "sites": [["La", "2e", 0.2044, 0.25, 0.4113], ["La", "2e", 0.7281, 0.25, 0.9427], ["Co", "2e", 0.1167, 0.25, 0.7903], ["Ga", "2e", 0.6681, 0.25, 0.2828]], "relaxed_in": "r²SCAN", "starting_structure": "a guess, made by putting other elements into a known structure and scaling its cell"}, "ground_state": {"method": "r²SCAN", "program": "dft", "energy_above_hull_meV_per_atom": 138, "magnetic_order": "antiferromagnetic"}, "notes_on_the_results": {"notes": ["In this calculation it is a metal. The moments on La1 (0.32 μB) and La2 (0.12 μB) count as induced, and not as spins. Induced moments are by Hirshfeld's partitioning. The spins of Co are given the atoms' own moments, by Hirshfeld's partitioning, since the DFT code's figure for the moment that turns with each is much smaller, or of the other sign. The magnons depend on that choice, and are rough.", "All of one atom's couplings add up to: Co +84.9 meV. In such a sum each counts as positive where it favours this order. The model fades them out between 12 and 24 Å, and each sum is of the faded ones, though the chief couplings are given whole. In the model, parallel spins lie 21 meV per spin above this order, with the structure held.", "In the model this order is stable against every small turn, so no spiral, canting or other order lies lower.", "The magnons are from linear spin-wave theory without anisotropy. The higher magnons would be broadened by the electrons' spin flips.", "The response is on a k-mesh of 216 points, with a smearing of 0.1 eV.", "A metal's distant couplings converge slowly. In our test on 142 metals of up to 16 atoms, by the force theorem, a k-mesh 1.5 times as fine, with the couplings faded out by 36 Å, changed the mean-field temperature by a median 1%. It changed those stiffnesses and magnon speeds that we would give as values by a median 3%, and one in ten by over 14%, and it reversed the order's stability against small turns in 9 of the metals."]}, "run_times": {"this_property": ["r²SCAN single point (16 atoms, 40 k-points, spin-polarised, light settings): 21 s on 4 vCPUs (AMD EPYC).", "r²SCAN single point with exchange couplings (16 atoms, 216 k-points, spin-polarised): 13 min on 60 vCPUs (Intel Xeon).", "UppASD, classical Heisenberg Monte Carlo temperature scan with the model's ground state and spin waves (4 spins and 1,144 couplings per cell, supercells of some thousands of spins): 4.2 min on 2 vCPUs (Intel Xeon).", "Together these used 13 vCPU-hours."]}}